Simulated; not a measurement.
{"formula": "Zr2Pd2AlBi", "space_group": "I-42d", "property": "dielectric response", "method": {"name": "r²SCAN perturbation theory, at 0 K", "program": "dft", "known_error": "In our tests of r²SCAN on salts of Pb or Bi, without spin–orbit coupling, the static permittivity was typically 17% from the measured one and up to 68% (12 crystals), and the electronic permittivity was typically 26% too low where it was over 10 (6 crystals)."}, "notes": ["The indices and the reflectance, at normal incidence, hold well below the gap and above the vibrations, and the polarisability is by Clausius and Mossotti's relation. A single permittivity is a mean over directions, and the single index and the reflectance follow from the mean electronic permittivity. The principal indices are listed lowest first, and the birefringence is their spread.", "Tensors have x along a and y in the plane of a and b, and a Born tensor is that of the atom at its site's listed position, with a row for each direction of the field.", "The listed frequencies are harmonic, at Γ and transverse, with each degenerate set given once. Stability away from Γ wasn't calculated.", "The static permittivity is for a cell that keeps its shape, so it leaves out any part from a piezoelectric strain.", "The remaining notes are on the crystal's structure and ground state.", "In an intermetallic compound, boride, carbide or silicide of a transition metal, the gap in r²SCAN can be too wide as well as too narrow."], "caution": "Some of these results are doubtful; see the notes after them.", "values": {"static_permittivity": 24.6, "electronic_permittivity": 20.2, "ionic_permittivity": 4.39, "refractive_index": 4.5, "principal_refractive_indices": [4.489, 4.489, 4.522], "birefringence": 0.033, "reflectance_below_the_gap": 0.405, "electronic_polarisability_Å3_per_formula_unit": 26.3, "static_permittivity_tensor": [[24.4, 0, 0], [0, 24.4, 0], [0, 0, 25.1]], "electronic_permittivity_tensor": [[20.2, 0, 0], [0, 20.2, 0], [0, 0, 20.4]], "born_charges_e": [{"site": "Zr", "mean": 2.58, "tensor": [[2.87, 0.43, 0], [0.48, 2.27, 0], [0, 0, 2.6]]}, {"site": "Pd", "mean": -3.37, "tensor": [[-3.39, 0, 0], [0, -3.37, -0.46], [0, -0.79, -3.36]]}, {"site": "Al", "mean": 1.11, "tensor": [[1.2, 0.18, 0], [-0.18, 1.2, 0], [0, 0, 0.93]]}, {"site": "Bi", "mean": 0.47, "tensor": [[0.41, -0.25, 0], [0.25, 0.41, 0], [0, 0, 0.6]]}], "infrared_active_frequencies_cm-1": [84, 109, 111, 118, 128, 149, 162, 178, 199, 200, 212, 263, 274, 274], "permittivity_that_each_adds": [0.06, 0.19, 0.06, 0.11, 0.01, 0.17, 0.34, 0.64, 1.0, 1.14, 0.42, 0.09, 0.02, 0.15], "other_optical_frequencies_cm-1": [84, 138, 138, 155, 158, 170, 186, 192, 291], "highest_polar_longitudinal_frequency_cm-1": 277}, "structure": {"cell": {"a": 6.343, "c": 12.669}, "sites": [["Zr", "8c", 0, 0, 0.2448], ["Pd", "8d", 0.2329, 0.25, 0.125], ["Al", "4a", 0, 0, 0], ["Bi", "4b", 0, 0, 0.5]], "relaxed_in": "r²SCAN", "starting_structure": "a calculated one from the Open Quantum Materials Database"}, "ground_state": {"method": "r²SCAN", "program": "dft", "energy_above_hull_meV_per_atom": 13, "magnetic_order": "none"}, "notes_on_the_results": {"notes": ["The k-mesh may be coarse for the vibrations. It wasn't refined further, since a small error in their forces would change the static permittivity by under 4%.", "The least direct gap is only 0.61 eV in r²SCAN, whose gaps are usually too narrow, and spin–orbit coupling is left out, so the electronic permittivity and the figures that follow from it may be far off.", "Of the 4.39 that the ions add to the mean permittivity, 1.14 comes from the vibration at 200 cm⁻¹ (kinetic energy 70% Zr and 20% Pd), 1.00 from that at 199 cm⁻¹ (61% Pd and 35% Zr) and 0.64 from that at 178 cm⁻¹ (44% Zr, 35% Pd and 19% Bi). The lowest vibration that adds 0.1 or more is at 109 cm⁻¹ (49% Bi and 42% Pd), and adds 0.19. The polar vibrations' mean frequency, weighted by what each adds and taken over inverse squares, is 178 cm⁻¹. That leaves out those under 109 cm⁻¹, which together add only 0.06.", "The lowest optical vibration's kinetic energy is 72% Bi, 14% Zr and 13% Pd, and the highest one's 87% Al and 12% Zr."]}, "run_times": {"this_property": ["r²SCAN DFPT Γ-point phonons, permittivity and Born charges with their ground state (12 atoms, 147 k-points, further k-points of its own for the field's response): 2.5 min on 16 vCPUs (Intel Xeon)."]}}